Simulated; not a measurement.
{"formula": "Ti3CoN", "space_group": "Cmcm", "property": "altermagnetism and spin splitting", "method": {"name": "r²SCAN", "program": "dft", "known_error": "Its classing of a given order agreed with a second analysis for all 137 antiferromagnets in our tests, so it is as sure as the calculated order and structure."}, "notes": ["The remaining notes are on the crystal's structure and ground state.", "r²SCAN can give a metal moments that are too large, or that the real one lacks, and can choose the wrong order."], "caution": "The crystal's structure or ground state is in some doubt; see the notes after the results.", "values": {"is_altermagnet": false, "largest_spin_moment_within_a_sphere_μB": 0.82}, "structure": {"cell": {"a": 2.988, "b": 10.444, "c": 8.079}, "sites": [["Ti", "4c", 0, 0.0596, 0.25], ["Ti", "8f", 0, 0.3691, 0.0607], ["Co", "4c", 0, 0.7469, 0.25], ["N", "4a", 0, 0, 0]], "relaxed_in": "r²SCAN", "starting_structure": "a calculated one from the Alexandria database"}, "ground_state": {"method": "r²SCAN", "program": "dft", "energy_above_hull_meV_per_atom": 34, "magnetic_order": "antiferromagnetic", "kind_of_order_is_decided_in_this_method": false}, "notes_on_the_results": {"notes": ["In the calculated order, spins are parallel out to 2.99 Å, and opposed in all of the Co–Co pairs at 4.31 Å and in none at 5.43 Å. The real crystal's pattern can be another.", "It isn't an altermagnet, since an inversion takes one spin's atoms to the other's, which makes the two spins' bands the same at every k-point. None of the orders that were searched is one.", "The remaining notes are on the crystal's structure and ground state.", "The magnetic order is undecided, since the lowest states are too close to rank with confidence."]}}